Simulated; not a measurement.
{"series": "Exchange of hydroxide, oxide or water for H₂O₂, to give W(VI) with 2 × peroxide, at a net charge of q", "what_changes": "the net charge q, by protons", "about": "These values are gathered from the members' own records, and the series may have further members that aren't given here. A pair of members is compared in the methods that have both. The methods disagree on it if two put it in opposite orders, each by more than any stated margin, and it's otherwise too close to tell if one is within that margin. Signs are counted likewise. A percentage is null where the mean size is within the margin. Agreement between methods doesn't show that they're right.", "quantities": [{"quantity": "log₁₀ K of exchange, with 12 outer waters", "methods_and_checks": ["Single points in def2-TZVPD and SMD water, with any CCSD(T) in a local approximation (DLPNO) and near its basis limit, on B3LYP-D4's structures and vibrations of the lowest forms that a learned potential proposed, at 25 °C. Any CCSD(T) has ωB97M-V's outer waters. All methods share their arrangements, which scatter by about 6 kJ/mol a solute, so small differences between members may be chance. We found too few measured constants of this sort to check it. As a rough guide, this is the check of our binding constants. Against 553 binding constants that were measured, or follow from measured constants, ωB97M-V's values with 12 outer waters were 2.5 powers of ten off on average (50% of their mean size), with a mean error of +1.8.", "The local approximation can err more for a metal's oxo ions than for other species. On seven such reactions it was within 0.04 eV of canonical CCSD(T) for four, and off by 1.0, 2.2 and 2.3 powers of ten for the rest, the last being for HMnO₄'s pKa with no outer waters, which it puts at −2.0 against the canonical −4.3 (about 50% off)."], "members": [{"member": "q = 0", "note": "[WO(O₂)(OH)₂(H₂O)₂] + H₂O₂ ⇌ [WO(O₂)₂(H₂O)₂] + 2 H₂O.", "ωB97M-V": 2.9, "PBE0-D3(BJ)": 5.2, "r²SCAN-D4": 4.3}, {"member": "q = −1", "note": "[WO₂(O₂)(OH)]⁻ + H₂O₂ ⇌ [WO(O₂)₂(OH)(H₂O)]⁻.", "ωB97M-V": 9.3, "PBE0-D3(BJ)": 4.9, "r²SCAN-D4": 7.9, "CCSD(T)": 9.4}, {"member": "q = −2", "note": "[WO₃(O₂)]²⁻ + H₂O₂ ⇌ [WO(O₂)₂(OH)₂]²⁻.", "ωB97M-V": 3.7, "PBE0-D3(BJ)": 1.4, "r²SCAN-D4": 4.3, "CCSD(T)": 2.8}]}, {"quantity": "log₁₀ K of exchange, with no outer waters", "methods_and_checks": ["Single points in def2-TZVPD and SMD water, with any CCSD(T) in a local approximation (DLPNO) and near its basis limit, on B3LYP-D4's structures and vibrations of the lowest forms that a learned potential proposed, at 25 °C. Each species' form was chosen by ωB97M-V, allowing for outer waters, and so needn't be its lowest without them, or in another method. We found too few measured constants of this sort to check it. As a rough guide, this is the check of our binding constants. Against 553 binding constants that were measured, or follow from measured constants, ωB97M-V's values with no outer waters were 9.3 powers of ten off on average (185% of their mean size), with a mean error of +9.3.", "The local approximation can err more for a metal's oxo ions than for other species. On seven such reactions it was within 0.04 eV of canonical CCSD(T) for four, and off by 1.0, 2.2 and 2.3 powers of ten for the rest, the last being for HMnO₄'s pKa with no outer waters, which it puts at −2.0 against the canonical −4.3 (about 50% off)."], "members": [{"member": "q = 0", "note": "[WO(O₂)(OH)₂(H₂O)₂] + H₂O₂ ⇌ [WO(O₂)₂(H₂O)₂] + 2 H₂O.", "ωB97M-V": 2.4, "PBE0-D3(BJ)": 3.0, "r²SCAN-D4": 3.6, "LC-ωPBE-D3(BJ)": 2.4}, {"member": "q = −1", "note": "[WO₂(O₂)(OH)]⁻ + H₂O₂ ⇌ [WO(O₂)₂(OH)(H₂O)]⁻.", "ωB97M-V": 5.1, "PBE0-D3(BJ)": 3.7, "r²SCAN-D4": 6.8, "LC-ωPBE-D3(BJ)": 4.1, "CCSD(T)": 5.2}, {"member": "q = −2", "note": "[WO₃(O₂)]²⁻ + H₂O₂ ⇌ [WO(O₂)₂(OH)₂]²⁻.", "ωB97M-V": 2.9, "PBE0-D3(BJ)": 1.1, "r²SCAN-D4": 4.3, "LC-ωPBE-D3(BJ)": 2.2, "CCSD(T)": 2.1}]}, {"quantity": "the product's shortest bond from the centre to that ligand, in Å", "methods_and_checks": ["B3LYP-D4 in C-PCM water, with no outer waters. Each species' form was chosen by ωB97M-V, allowing for outer waters, and so needn't be its lowest without them, or in another method."], "members": [{"member": "q = 0", "note": "In [WO(O₂)₂(H₂O)₂].", "B3LYP-D4": 1.935}, {"member": "q = −1", "note": "In [WO(O₂)₂(OH)(H₂O)]⁻.", "B3LYP-D4": 1.963}, {"member": "q = −2", "note": "In [WO(O₂)₂(OH)₂]²⁻.", "B3LYP-D4": 1.972}]}]}